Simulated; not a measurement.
{"formula": "Mg2SnVO6", "space_group": "P1", "property": "orbital make-up of the electronic states", "method": {"name": "r²SCAN+U (U = 1 eV on V), with Löwdin's projections of the states", "program": "our DFT code", "known_error": "In our tests on eleven compounds of Cr to Ni, VASP's U, which acts on other orbitals than our DFT code's, gave the d states 1 to 9 points more of the valence edge, in one made the lowest empty state another band's, and moved the d states' centre up by up to 0.4 eV and the anion's p down by up to 0.6 in the five where those were compared, while another choice of orbitals often changes a share by 10 to 60% of itself."}, "notes": ["Our DFT code projects the states on free atoms' orbitals, made orthogonal by Löwdin's method, and our own script averages over energy, so counts and shares are approximate.", "A shell's centre is the mean energy of the middle 80% of its filled states, over all its element's atoms, and its marks are the means around their 10% and 90% points. Its count includes its share of the bonds, so a formally empty shell has one too.", "What a shell has below the lowest energy that is counted, as in the 2s bands of N, O and F, is left out, so its count can be short.", "Energies are from the valence-band top, and states are counted down to −12 eV, or −17 for Sn 5s. A shell may have gaps between its marks, so its centre is a mean and needn't be a level. Weight in a distant band can pull a mark far out, and the centre too.", "The U lowers the filled states of the shell that it acts on and raises the empty ones, so these figures depend on its size.", "The shares of the highest filled and the lowest empty state are means over any states that are degenerate with them. Those within 0.3 eV can differ, since a flatter band nearby can outweigh that state.", "The rest of the states lies in shells that aren't named, such as most elements' outer s, or in no orbital, as between the atoms. Most metals' empty p shells aren't projected on, so their neighbours' counts and shares take in part of that weight.", "These states are calculated without spin–orbit coupling, which would split Sn 5p.", "The remaining notes are on the crystal's structure and ground state.", "r²SCAN+U can choose the wrong magnetic order, or give one to a crystal that really has none.", "A U can give moments to a compound with one d electron that really has none, as it does the metal SrVO₃, and VO₂, whose ions really pair."], "caution": "The crystal's structure or ground state is in some doubt; see the notes after the results.", "structure": {"cell": {"a": 5.107, "b": 5.133, "c": 5.451, "alpha": 62.19, "beta": 62.4, "gamma": 60.71}, "sites": [["Mg", "1a", 0, 0, 0], ["Mg", "1a", 0.4945, 0.5075, 0.5037], ["Sn", "1a", 0.791, 0.7901, 0.6346], ["V", "1a", 0.2914, 0.2998, 0.1275], ["O", "1a", 0.088, 0.4002, 0.8375], ["O", "1a", 0.1776, 0.9257, 0.3249], ["O", "1a", 0.3938, 0.6885, 0.8293], ["O", "1a", 0.5479, 0.2015, 0.32], ["O", "1a", 0.6745, 0.0974, 0.8292], ["O", "1a", 0.9088, 0.5825, 0.3209]], "relaxed_in": "r²SCAN+U (U = 1 eV on V)", "starting_structure": "a calculated one from the Alexandria database"}, "values": {"filled_shells": {"Sn 5s": {"electrons_per_atom": 0.6, "centre_eV": -7.6, "lower_mark_eV": -7.8, "upper_mark_eV": -5.3}, "Sn 5p": {"electrons_per_atom": 0.9, "centre_eV": -5.14, "lower_mark_eV": -6.0, "upper_mark_eV": -3.0}, "V 3d": {"electrons_per_atom": 2.9, "centre_eV": -3.43, "lower_mark_eV": -5.8, "upper_mark_eV": -0.1}, "O 2p": {"electrons_per_atom": 5.2, "centre_eV": -3.41, "lower_mark_eV": -5.8, "upper_mark_eV": -1.8}}, "shares_within_0.3_eV_of_the_valence_band_top_percent": {"V 3d": 65, "O 2p": 30, "Sn 5s": 1, "Sn 5p": 1, "the rest": 3}, "shares_within_0.3_eV_of_the_conduction_band_bottom_percent": {"V 3d": 77, "O 2p": 16, "Sn 5s": 2, "Sn 5p": 1, "the rest": 4}, "shares_of_the_highest_filled_state_percent": {"V 3d": 63, "O 2p": 33, "Sn 5s": 1, "the rest": 2}, "shares_of_the_lowest_empty_state_percent": {"V 3d": 74, "O 2p": 14, "Sn 5s": 7, "Sn 5p": 1, "the rest": 5}, "other_spins_edge_below_the_valence_band_top_eV": 1.47, "other_spins_edge_above_the_conduction_band_bottom_eV": 0.71, "top_and_bottom_have_opposite_spins": false}, "ground_state": {"method": "r²SCAN+U", "program": "our DFT code", "energy_above_hull_meV_per_atom": 52, "magnetic_order": "ferromagnetic"}, "notes_on_the_results": {"notes": ["The remaining notes are on the crystal's structure and ground state.", "The electrons with a U may settle in several states, and this is the lowest that a search found in this cell."]}, "run_times": {"this_property": ["Our DFT code, r²SCAN+U single point with density of states (10 atoms, 6×6×6 k-mesh, 2,028-point k-mesh for the density of states, spin-polarised): 1.8 min on 16 vCPUs (AMD EPYC)."]}}